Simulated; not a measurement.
{"formula": "Mg2Pt5Sn", "space_group": "Pbam", "property": "Bader charges", "method": {"name": "r²SCAN, with Bader's analysis of the density", "program": "our DFT code", "known_error": "In our tests on over 100 crystals, our DFT code's and VASP's mean charges of an element differed by 0.01 e in the median, and by about 0.3 e at most, in perchlorates, where our DFT code's match a calculation with all the electrons."}, "notes": ["Sites are numbered by element in the order of the structure's list, and are given only where an element's atoms differ by 0.05 e or more.", "A Bader charge is not an oxidation state: in a salt it's usually smaller, and in an alloy it also counts how the atoms share the space.", "Our own script averages the atoms' charges, and gives any maximum of the density on a bond between two like atoms of a non-metal or metalloid to those atoms.", "Electrons between the atoms, as in an electride, count as an atom's unless the density has a maximum there.", "The values leave out spin–orbit coupling."], "structure": {"cell": {"a": 5.607, "b": 11.052, "c": 4.087}, "sites": [["Mg", "4g", 0.197, 0.1399, 0], ["Pt", "2b", 0, 0, 0.5], ["Pt", "4g", 0.2192, 0.3841, 0], ["Pt", "4h", 0.0435, 0.7462, 0.5], ["Sn", "2d", 0, 0.5, 0.5]], "relaxed_in": "r²SCAN", "starting_structure": "a calculated one from the Alexandria database"}, "values": {"mean_charges_e": {"Mg": 1.65, "Pt": -0.83, "Sn": 0.86}, "charges_of_unlike_sites_e": {"Pt1": -0.84, "Pt2": -0.88, "Pt3": -0.78}, "mean_basin_volumes_Å3": {"Mg": 5.0, "Pt": 20.2, "Sn": 15.3}}, "ground_state": {"method": "r²SCAN", "program": "our DFT code", "energy_above_hull_meV_per_atom": 0, "magnetic_order": "none"}, "run_times": {"this_property": ["Our DFT code, r²SCAN single point with Bader charges (16 atoms, 378 k-points): 21 s on 16 vCPUs (AMD EPYC)."]}}